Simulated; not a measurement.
{"film": "amorphous Ga₂O₃", "defect": "one added H", "method": "Plane-wave PAW DFT in VASP 6.6.1, with the potentials In_d, Ga_d_GW, Zn, O and H, at 450 eV, in a periodic amorphous cell of about 72 metal atoms, made self-consistent at the one k-point (¼, ¼, ¼). Each run begins with a rough one in PBEsol, which in a charged cell gives a BRMIX warning, as it starts from neutral atoms. Every run is a single point at a structure that r²SCAN relaxed in our DFT code, in a cell that a learned potential had quenched. A defect's structure is a minimum from a search about one site. It needn't be the lowest there, nor its charge the stable one. The cell has one defect for about 100 O, and a uniform background cancels any charge. Its O are matched to the perfect film's by the least movement, which also names any vacant site, and a distance from the defect is from the nearest of that site and its H. r²SCAN and LAK are meta-GGAs, and HSE06 is a screened hybrid. A quadrupole coupling, as NMR sees it, is C_Q = eQV_zz/h, where V_zz is the largest principal value in size of the electric field gradient at the nucleus, with the atoms at rest and no spin. η is that tensor's asymmetry, from 0 to 1, and near 1 the sign of C_Q means little. Q is 2.85783 for ²H, −25.58 for ¹⁷O, 772 for ¹¹⁵In, 107 for ⁷¹Ga and 122 for ⁶⁷Zn, in mb (Pyykkö, Mol. Phys. 116, 1328, 2018), the last good to 8%. The cores are frozen, so their polarisation is left out. The atoms described are any H, any hydroxyl's O, the nearest metal to any H on metal and, where electrons are trapped, the nearby metal or pair of metals whose spheres gain most s electrons in r²SCAN. Beside an H, those must also match the metals that hold the electrons in our DFT code. If that leaves no O or no metal, the most changed one is added, which is that within 4 Å whose 1s level the defect moves most, up or down. In, Ga and Zn count as bonded to O within 2.65, 2.35 and 2.5 Å, and to H within 2.45, 2.2 and 2.25, and H to O within 1.3.", "film's_making": "The film is modelled by 8 cubic, periodic and stoichiometric cells of 180 atoms, with no surface and no hydrogen of their own. A learned potential cooled each from a melt, at 10 K/ps from 1,900 to 700 K, at no pressure. r²SCAN relaxed the cells to zero pressure, though a cube keeps a shear stress of about 1 GPa, and aged them: it put a vacancy (neutral, and +2) or a proton at each O, or a hydride beside each metal atom, relaxed, undid that and relaxed again, and kept any form that was over 0.04 eV lower with no O–O or metal–metal bond. A wider search can still find lower ones. A sputtered or ALD film isn't made so, and its structure may differ.", "known_errors": "Against PySCF's r²SCAN with all electrons in 11 small molecules, the gradients at In, Ga and Zn were on average 10 to 12% too small with the usual potentials, and 2 to 4% with semicore ones, which free the next s and p shells. With either they were about 4% too small at O, and 3% too large at H. In four cells of amorphous InGaZnO₄, semicore potentials raised In's by 10%, Ga's by 9% and Zn's by 4%. No value here is corrected for that. In five defects' cells with the usual potentials, a cutoff of 600 eV or four k-points moved an element's in r²SCAN by under 1% on average. No larger cell was tried, and no second code has repeated a film.", "lab_check": "Against seven measured couplings of Zn, Ga and O in crystalline oxides and hydroxides, r²SCAN's median miss was 20%, which misses our bar of 15%, LAK's 20% and HSE06's 18%. r²SCAN's were 20 to 26% too small at three Ga, 43% at the one Zn, and up to 17% too large at three O. With semicore potentials, which we tried afterwards, its median miss was 18%. We found none at In or H, or in a film.", "series": "Quadrupole couplings: added H atoms in amorphous Ga₂O₃", "cell": {"name": "cell 6, site 112", "atoms_with_no_defect": "Ga72 O108", "side_Å": 12.91, "film's_density_g/cm³": 5.26}, "charge": "−1", "hydrogen_is": "H on metal", "atoms_within_4_Å_of_the_defect_or_described_below,_by_their_numbers_in_this_cell,_xyz_in_Å": "H 180: 0.00 0.00 0.00; Ga 4: -1.07 -0.58 0.99; Ga 8: 2.15 1.17 0.41; O 85: -0.89 0.64 -2.25; O 112: -1.00 -2.42 0.31; O 113: 1.54 1.78 -1.21; O 150: -1.49 1.26 1.79; O 79: 2.50 -0.62 1.01; O 178: -0.13 -0.91 2.62; O 128: 1.39 1.84 1.88; Ga 2: -1.76 1.99 -1.37; O 93: -0.78 2.94 -0.14; O 104: -2.97 -0.53 0.99; Ga 44: 1.01 1.04 -2.84; O 105: 1.78 -2.51 -1.02; Ga 40: -0.32 2.67 1.83; Ga 20: 1.57 -1.56 2.39; Ga 16: 0.57 -3.47 0.13; O 129: -0.96 -2.20 -2.63; Ga 6: 0.88 -2.29 -2.63; Ga 47: 3.26 -1.59 -0.38; O 81: 1.60 -0.69 -3.24; Ga 24: -1.69 -0.64 -3.27; Ga 10: -1.83 -3.14 -1.18; Ga 67: -3.26 1.50 1.38; O 82: -3.46 1.71 -0.53; O 130: 1.24 -3.28 1.83", "about_this_form": ["This form came from a search for H on metal, which usually isn't the lowest at this charge: in r²SCAN a hydroxyl beside a metal–metal bond is often lower.", "The film doesn't go back once this defect is undone, so its changes include a lasting rearrangement."], "nuclei": [{"nucleus": "²H of atom 180", "is": "an H on metal", "neighbours_(and_how_many_O_each_metal_has)": "Ga at 1.57 Å (4 O); nearest O at 2.50 and 2.64 Å", "C_Q_MHz": {"r²SCAN": 0.073, "LAK": 0.076, "HSE06": 0.073}, "η": {"r²SCAN": 0.02, "LAK": 0.02, "HSE06": 0.03}}, {"nucleus": "¹⁷O of atom 112", "is": "the most changed O within 4 Å", "neighbours_(and_how_many_O_each_metal_has)": "Ga at 1.85 Å (5 O), Ga at 1.89 Å (5 O), Ga at 1.97 Å (4 O)", "from_the_defect_Å": 2.64, "in_the_perfect_film": "Ga at 1.83 Å (4 O), Ga at 1.90 Å (5 O), Ga at 1.93 Å (5 O)", "moved_from_there_Å": 0.29, "in_the_perfect_film_in_r²SCAN": {"C_Q_MHz": 5.64, "η": 0.57}, "C_Q_MHz": {"r²SCAN": 5.07, "LAK": 4.73, "HSE06": 5.25}, "η": {"r²SCAN": 0.03, "LAK": 0.02, "HSE06": 0.04}}, {"nucleus": "⁷¹Ga of atom 4", "is": "the nearest metal to an H on metal", "neighbours": "O at 1.90, 1.91, 1.97 and 2.05 Å; H at 1.57 Å; nearest metal Ga at 3.04 Å", "from_the_defect_Å": 1.57, "in_the_perfect_film": "O at 1.83, 1.86, 1.86 and 1.92 Å; nearest metal Ga at 2.97 Å", "moved_from_there_Å": 0.62, "in_the_perfect_film_in_r²SCAN": {"C_Q_MHz": 32.6, "η": 0.09}, "C_Q_MHz": {"r²SCAN": -20.8, "LAK": -20.9, "HSE06": -21.5}, "η": {"r²SCAN": 0.2, "LAK": 0.18, "HSE06": 0.18}}], "other_atoms_within_4_Å": {"columns": "the atom (and its neighbours), its distance from the defect in Å, C_Q in MHz in the perfect film in r²SCAN, the same here in r²SCAN, LAK and HSE06, and η here in r²SCAN", "rows": ["Ga 8 (4 O) 2.49 33.8 -19.3 -19.3 -20.0 0.20", "O 85 (Ga3) 2.50 6.32 6.40 6.09 6.55 0.36", "O 113 (Ga3) 2.64 5.63 5.00 4.74 5.12 0.70", "O 150 (Ga3) 2.65 4.78 4.95 4.74 5.08 0.58", "O 79 (Ga3) 2.77 5.96 6.38 5.98 6.57 0.55", "O 178 (Ga3) 2.77 6.76 6.48 6.13 6.66 0.42", "O 128 (Ga3) 2.98 5.63 5.44 5.05 5.65 0.24", "Ga 2 (4 O) 2.99 7.5 12.9 12.9 13.4 0.89", "O 93 (Ga3) 3.05 3.84 5.18 4.84 5.32 0.62", "O 104 (Ga3) 3.18 4.95 5.06 -4.73 5.27 0.98", "Ga 44 (5 O) 3.19 -17.2 16.5 16.9 16.9 0.66", "O 105 (Ga3) 3.24 5.39 5.35 4.96 5.57 0.49", "Ga 40 (5 O) 3.25 15.6 14.5 14.6 15.0 0.67", "Ga 20 (4 O) 3.26 13.4 5.7 5.6 5.9 0.52", "Ga 16 (5 O) 3.52 -19.7 23.9 24.1 24.8 0.95", "O 129 (Ga3) 3.56 5.36 5.40 5.01 5.61 0.29", "Ga 6 (4 O) 3.60 9.1 9.1 9.1 9.2 0.37", "Ga 47 (4 O, was 5 O) 3.64 9.1 9.0 8.9 9.3 0.99", "O 81 (Ga3) 3.68 4.31 4.14 3.80 4.35 0.22", "Ga 24 (4 O) 3.74 -13.8 -13.9 -13.8 -14.2 0.68", "Ga 10 (5 O) 3.82 19.3 11.5 11.5 11.7 0.62", "Ga 67 (5 O) 3.84 15.1 -9.4 -9.4 -9.7 0.74", "O 82 (Ga3) 3.90 5.84 6.34 6.00 6.52 0.43", "O 130 (Ga3) 3.96 4.15 4.70 4.40 4.90 0.47"]}, "run_times": ["r²SCAN ground state, with core levels and field gradients, in VASP, 2 runs (180 to 181 atoms): 647 to 790 s each on 16 vCPUs (AMD EPYC).", "LAK ground state, with core levels and field gradients, in VASP (181 atoms): 761 s on 16 vCPUs (AMD EPYC).", "HSE06 ground state, with core levels and field gradients, in VASP (181 atoms): 3,373 s on 16 vCPUs (AMD EPYC)."]}